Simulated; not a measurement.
{"formula": "Cr3Rh3S8", "space_group": "P-1", "property": "relaxed structure and formation energy", "method": {"name": "r²SCAN", "program": "dft", "known_error": "On magnetic metals in our tests, it missed measured formation enthalpies by 0.08 eV per atom and volumes by 2% on average. Its competing phases and elements may have used any of our builds. Put on one zero, their energies agreed within 0.13 meV per atom in nine of ten, but about one magnetic run in fifty ended in another state."}, "notes": ["A learned potential took the relaxation's first steps, and DFT finished it. No distortion of lower symmetry was looked for, except any that an order of spins or orbitals brings, so the crystal may be unstable against one.", "The hull is built from a list of measured and predicted phases of these elements, in the same method. Most of those were relaxed by a learned potential and then loosely by DFT, which in a few left the potential's cell as it was.", "In our tests the cohesive energies of 22 transition metals missed by 0.4 eV per atom on average, and a compound carries its elements' errors in proportion.", "The states at the Fermi level are averaged over about 0.1 eV.", "A label such as Cr1 counts that element's sites, in the structure's order.", "Our list of phases has no other structure of this formula, so none was compared.", "The relaxed crystal is itself among the listed phases, one from the Materials Project.", "Without a U, r²SCAN can turn an insulating sulfide or selenide with moments into a metal, as r²SCAN did GaV₄S₈ in our tests, though most such metals had no gap in HSE06 either.", "r²SCAN can give a metal moments that are too large, or that the real one lacks, and can choose the wrong order."], "values": {"formation_energy_eV_per_atom": -0.779, "energy_above_hull_meV_per_atom": 58, "cohesive_energy_eV_per_atom": 4.38, "band_gap_eV": 0.0, "states_at_fermi_level_per_eV_per_atom": 0.3, "unenhanced_sommerfeld_coefficient_mJ_per_K2_per_mol_of_atoms": 0.71, "density_g_per_cm3": 5.21, "volume_Å3_per_atom": 16.43, "magnetic_order": "antiferromagnetic", "kind_of_order_is_decided_in_this_method": true, "net_moment_μB_per_formula_unit": 0.0, "dimensions_of_bonding": 3, "is_polar": false, "nearest_neighbours_Å": {"Cr–S": 2.34, "Rh–S": 2.34}, "neighbours": {"Cr1": "6 S (4 at 2.43 and 2 at 2.46 Å) and 2 Rh at 2.92 Å [CrS₆ octahedron]", "Cr2": "6 S at 2.34 to 2.51 Å and 1 Rh at 2.90 Å [CrS₆ octahedron, angles 82 to 97°]", "Rh1": "6 S (2 at 2.42, 2 at 2.43 and 2 at 2.45 Å) and 2 Cr at 2.90 Å [RhS₆ octahedron]", "Rh2": "6 S at 2.34 to 2.53 Å and 1 Cr at 2.92 Å [RhS₆ octahedron, angles 82 to 98°]", "S1": "3 Rh (1 at 2.42, 1 at 2.45 and 1 at 2.53 Å) and 2 Cr at 2.43 and 2.50 Å", "S2": "2 Rh at 2.43 and 2.47 Å and 3 Cr (1 at 2.43, 1 at 2.45 and 1 at 2.51 Å)", "S3": "2 Cr at 2.34 and 2.37 Å and 2 Rh at 2.35 and 2.42 Å", "S4": "2 Cr at 2.34 and 2.46 Å and 2 Rh at 2.34 and 2.38 Å"}, "shortest_distances_of_other_pairs_Å": {"Cr–Cr": 3.29, "Rh–Rh": 3.36}, "lowest_mixture_of_other_formulas": [{"formula": "Cr2S3", "space_group": "R-3", "share_of_atoms": 0.536, "formation_energy_eV_per_atom": -1.044, "structure_is_from": "the Materials Project"}, {"formula": "Rh3S4", "space_group": "C2/m", "share_of_atoms": 0.315, "formation_energy_eV_per_atom": -0.619, "structure_is_from": "the Materials Project"}, {"formula": "Rh17S15", "space_group": "Pm-3m", "share_of_atoms": 0.149, "formation_energy_eV_per_atom": -0.553, "structure_is_from": "the Materials Project"}], "energy_above_that_mixture_meV_per_atom": 58}, "structure": {"cell": {"a": 6.064, "b": 6.431, "c": 6.871, "alpha": 105.16, "beta": 90.22, "gamma": 116.13}, "sites": [["Cr", "1a", 0, 0, 0], ["Cr", "2i", 0.2819, 0.5247, 0.6315], ["Rh", "1b", 0, 0, 0.5], ["Rh", "2i", 0.2813, 0.5281, 0.1377], ["S", "2i", 0.0249, 0.7328, 0.1818], ["S", "2i", 0.0244, 0.7349, 0.6852], ["S", "2i", 0.446, 0.244, 0.5574], ["S", "2i", 0.4525, 0.2519, 0.061]], "relaxed_in": "r²SCAN", "before_relaxation": {"source": "a calculated one from the Materials Project", "space_group": "P-1", "cell": {"a": 6.082, "b": 6.402, "c": 6.897, "alpha": 105.02, "beta": 90.31, "gamma": 116.13}, "sites": [["Cr", "1a", 0, 0, 0], ["Cr", "2i", 0.2855, 0.5246, 0.6333], ["Rh", "1b", 0, 0, 0.5], ["Rh", "2i", 0.284, 0.5304, 0.1381], ["S", "2i", 0.0234, 0.7317, 0.1814], ["S", "2i", 0.0238, 0.7321, 0.6859], ["S", "2i", 0.4474, 0.2431, 0.5558], ["S", "2i", 0.4506, 0.2442, 0.062]]}}, "notes_on_the_results": {"notes": ["Through its 6 S, Cr1 shares faces with 2 Rh, edges with 2 Rh, and corners with 8 Cr (Cr–S–Cr 128 to 132°) and 4 Rh. Through its 6 S, Cr2 shares a face with 1 Rh, edges with 2 Cr and 4 Rh, and corners with 4 Cr (Cr–S–Cr 128 to 132°) and 2 Rh. Through its 6 S, Rh1 shares faces with 2 Cr, edges with 2 Cr, and corners with 4 Cr and 8 Rh (Rh–S–Rh 127 to 132°). Through its 6 S, Rh2 shares a face with 1 Cr, edges with 4 Cr and 2 Rh, and corners with 2 Cr and 4 Rh (Rh–S–Rh 127 to 132°).", "The formation energy is relative to antiferromagnetic bcc Cr, fcc Rh and orthorhombic S₈."]}, "run_times": {"relaxation_and_ground_state": ["The learned potential PET-OMat, first guess at the structure, which DFT may not use (14 atoms): 8 s on 4 vCPUs (AMD EPYC).", "r²SCAN single point, 22 runs: from 19 s (14 atoms, 48 k-points, spin-polarised) to 3.6 min (14 atoms, 448 k-points, spin-polarised) on 4 vCPUs, summing to 33 min.", "r²SCAN single point, 4 runs (28 atoms, spin-polarised): from 3 s (120 k-points, light settings) to 5 s (224 k-points) on one H100 GPU, summing to 16 s.", "r²SCAN single point (28 atoms, 108 k-points, spin-polarised, light settings): 14 s on 16 vCPUs (AMD EPYC 9R45).", "r²SCAN relaxation (14 atoms, 180 k-points, spin-polarised, 6 steps): 47 s on 16 vCPUs (AMD EPYC).", "r²SCAN relaxation (28 atoms, 90 k-points, spin-polarised, 5 steps): 5 s on one H100 GPU.", "r²SCAN single point with band energies (28 atoms, 224 k-points, bands at 280 k-points, spin-polarised): 8 s on one H100 GPU.", "Together these used 2.5 vCPU-hours and 29 s of an H100."]}}